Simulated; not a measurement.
{"formula": "YSc2RhAl3Si2", "space_group": "Amm2", "property": "orbital make-up of the electronic states", "method": {"name": "r²SCAN, with Löwdin's projections of the states", "program": "our DFT code", "known_error": "In our tests on 61 crystals, our DFT code and VASP agreed within 0.05 eV on a centre and 1 point on a share nine times in ten, but another choice of orbitals often changes a share by 10 to 60% of itself, and typically moves a centre by 0.1 eV, or by 0.3 for an early metal's d and 0.7 for a metal's p."}, "notes": ["Our DFT code projects the states on free atoms' orbitals, made orthogonal by Löwdin's method, and our own script averages over energy, so counts and shares are approximate.", "A shell's centre is the mean energy of the middle 80% of its filled states, over all its element's atoms, and its marks are the means around their 10% and 90% points. Its count includes its share of the bonds, so a formally empty shell has one too.", "Energies are from the Fermi level, and states are counted down to −12 eV, or −17 for Y 4d, Sc 3d, Al 3p and Si 3p. A shell may have gaps between its marks, so its centre is a mean and needn't be a level. Weight in a distant band can pull a mark far out, and the centre too.", "Densities of states are of both spins, and are converged to about 5%, except beside narrow peaks and in dips. Those at the Fermi level are averaged over about 0.1 eV, so beside a steep edge they take in its tail.", "The rest of the states lies in shells that aren't named, such as most elements' outer s, or in no orbital, as between the atoms. Most metals' empty p shells aren't projected on, so their neighbours' counts and shares take in part of that weight.", "The d shells of Y and Sc are wide enough to take in part of the neighbours' states, so their weight in the filled states and at the Fermi level can be too high."], "structure": {"cell": {"a": 4.121, "b": 11.658, "c": 6.646}, "sites": [["Y", "2a", 0, 0, 0], ["Sc", "4d", 0, 0.2086, 0.3742], ["Rh", "2a", 0, 0, 0.5666], ["Al", "2b", 0.5, 0, 0.3423], ["Al", "4e", 0.5, 0.1196, 0.6958], ["Si", "4e", 0.5, 0.1714, 0.0804]], "relaxed_in": "r²SCAN", "starting_structure": "a calculated one from the Open Quantum Materials Database"}, "values": {"filled_shells": {"Y 4d": {"electrons_per_atom": 2.3, "centre_eV": -2.85, "lower_mark_eV": -7.1, "upper_mark_eV": -0.6}, "Sc 3d": {"electrons_per_atom": 1.8, "centre_eV": -2.27, "lower_mark_eV": -5.9, "upper_mark_eV": -0.4}, "Rh 4d": {"electrons_per_atom": 8.4, "centre_eV": -3.13, "lower_mark_eV": -4.6, "upper_mark_eV": -1.9}, "Al 3p": {"electrons_per_atom": 2.2, "centre_eV": -3.74, "lower_mark_eV": -8.3, "upper_mark_eV": -1.0}, "Si 3p": {"electrons_per_atom": 3.1, "centre_eV": -3.25, "lower_mark_eV": -6.1, "upper_mark_eV": -1.5}}, "states_at_the_fermi_level_per_eV_per_atom": 0.29, "mean_states_per_eV_per_atom_in_ranges_from_the_fermi_level": {"−1.5 to 0 eV": 0.39, "−0.3 to 0 eV": 0.26, "0 to 0.3 eV": 0.37, "0 to 1.5 eV": 0.56}, "shares_at_the_fermi_level_percent": {"Sc 3d": 41, "Al 3p": 18, "Y 4d": 16, "Rh 4d": 11, "Si 3p": 6, "the rest": 8}, "states_at_the_fermi_level_per_eV_per_atom_of_its_element": {"Y 4d": 0.42, "Sc 3d": 0.54, "Rh 4d": 0.28, "Al 3p": 0.16, "Si 3p": 0.076}}, "ground_state": {"method": "r²SCAN", "program": "our DFT code", "energy_above_hull_meV_per_atom": 8, "magnetic_order": "none"}, "notes_on_the_results": {"notes": ["Within 1.5 eV of the Fermi level the density of states, per eV and atom and averaged over about 0.1 eV, is highest (0.86) at +1.00 eV. Within 1.5 eV of the Fermi level it is lowest (0.23) at −0.65 eV."]}, "run_times": {"this_property": ["Our DFT code, r²SCAN single point with density of states (9 atoms, 324 k-points, 2,304-point k-mesh for the density of states): 30 s on 16 vCPUs (AMD EPYC)."]}}